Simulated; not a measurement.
{"formula": "CsRbK2OI2", "space_group": "I4mm", "property": "orbital make-up of the electronic states", "method": {"name": "r²SCAN+rVV10, with Löwdin's projections of the states", "program": "our DFT code", "known_error": "In our tests on 61 crystals, our DFT code and VASP agreed within 0.05 eV on a centre and 1 point on a share nine times in ten, but another choice of orbitals often changes a share by 10 to 60% of itself, and typically moves a centre by 0.1 eV, or by 0.3 for an early metal's d and 0.7 for a metal's p."}, "notes": ["Our DFT code projects the states on free atoms' orbitals, made orthogonal by Löwdin's method, and our own script averages over energy, so counts and shares are approximate.", "A shell's centre is the mean energy of the middle 80% of its filled states, over all its element's atoms, and its marks are the means around their 10% and 90% points. Its count includes its share of the bonds, so a formally empty shell has one too.", "What a shell has below the lowest energy that is counted, as in the 2s bands of N, O and F, is left out, so its count can be short.", "Energies are from the valence-band top, and states are counted down to −12 eV, or −17 for Cs 5p, Rb 4p and K 3p. A shell may have gaps between its marks, so its centre is a mean and needn't be a level. Weight in a distant band can pull a mark far out, and the centre too.", "The shares of the highest filled and the lowest empty state are means over any states that are degenerate with them. Those within 0.3 eV can differ, since a flatter band nearby can outweigh that state.", "The empty d shell of Cs isn't projected on, so the other atoms' shares take in part of that weight.", "These states are calculated without spin–orbit coupling, which would split Cs 5p, I 5p and Rb 4p.", "The remaining notes are on the crystal's structure and ground state.", "The gap in r²SCAN+rVV10 is typically 20 to 30% too narrow, by our tests."], "caution": "Some of these results are doubtful; see the notes after them.", "structure": {"cell": {"a": 5.37, "c": 18.203}, "sites": [["Cs", "2a", 0, 0, 0], ["Rb", "2a", 0, 0, 0.2987], ["K", "4b", 0, 0.5, 0.1503], ["O", "2a", 0, 0, 0.1515], ["I", "2a", 0, 0, 0.5114], ["I", "2a", 0, 0, 0.7851]], "relaxed_in": "r²SCAN+rVV10", "starting_structure": "a calculated one from the Open Quantum Materials Database"}, "values": {"filled_shells": {"Cs 5p": {"electrons_per_atom": 6.0, "centre_eV": -8.98, "lower_mark_eV": -9.2, "upper_mark_eV": -8.8}, "Rb 4p": {"electrons_per_atom": 6.0, "centre_eV": -11.69, "lower_mark_eV": -11.8, "upper_mark_eV": -11.5}, "K 3p": {"electrons_per_atom": 6.0, "centre_eV": -13.87, "lower_mark_eV": -14.2, "upper_mark_eV": -13.4}, "O 2p": {"electrons_per_atom": 5.4, "centre_eV": -0.28, "lower_mark_eV": -0.6, "upper_mark_eV": -0.1}, "I 5p": {"electrons_per_atom": 5.7, "centre_eV": -3.3, "lower_mark_eV": -3.6, "upper_mark_eV": -3.1}}, "shares_within_0.3_eV_of_the_valence_band_top_percent": {"O 2p": 90, "I 5p": 1, "the rest": 9}, "shares_within_0.3_eV_of_the_conduction_band_bottom_percent": {"I 5p": 2, "O 2p": 1, "the rest": 97}, "shares_of_the_highest_filled_state_percent": {"O 2p": 94, "the rest": 6}, "shares_of_the_lowest_empty_state_percent": {"the rest": 100}}, "ground_state": {"method": "r²SCAN+rVV10", "program": "our DFT code", "energy_above_hull_meV_per_atom": 3, "magnetic_order": "none"}, "notes_on_the_results": {"notes": ["The highest energy at which Cs 5p holds most of the states is −8.74 eV, and the next band begins 5.00 eV above that. The highest energy at which Rb 4p holds most of the states is −11.44 eV, and the next band begins 2.20 eV above that. The highest energy at which K 3p holds most of the states is −13.14 eV, and the next band begins 1.30 eV above that.", "The rest of the states lies in shells that aren't named, such as most elements' outer s, or in no orbital, as between the atoms. At the conduction-band bottom it is so large that the named shells are a poor description. Most metals' empty p shells aren't projected on, so their neighbours' counts and shares take in part of that weight."]}, "run_times": {"this_property": ["Our DFT code, r²SCAN+rVV10 single point with density of states (7 atoms, 5×5×5 k-mesh, 11×11×11 k-mesh for the density of states): 43 s on 16 vCPUs (Intel Xeon)."]}}